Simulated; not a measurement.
{"formula": "LaYMn2Si2", "space_group": "P4mm", "property": "magnetocrystalline anisotropy and orbital moments", "method": {"name": "r²SCAN with spin–orbit coupling, in the projected form, by second variation, summed by tetrahedra, without the spins' canting", "program": "dft", "known_error": "On 20 ferromagnetic metals in our tests, given their measured structures and orders, it had the measured easy direction for 16 and the anisotropy constant within a factor of two for 10, but another order can reverse its sign. r²SCAN has no unique form for spins that can tilt. On 60 random magnets with small cells, in the DFT code but with smearing, older PAW data and coarser k-meshes, the spin–orbit part in its multicollinear form, which we trust less, differed from the projected form's by a median of 21%, and had the other sign for 6."}, "notes": ["These values belong to the calculated collinear order, which may well not be the real one, and another order would have others.", "In the calculated order, spins are opposed in all of the Mn–Mn pairs at 2.91 Å and in none at 4.11 Å. The real crystal's pattern can be another.", "The anisotropy is for 0 K, and includes the dipolar energy. We haven't tested the orbital moments against measurements.", "The remaining notes are on the crystal's structure and ground state.", "r²SCAN can give a metal moments that are too large, or that the real one lacks, and can choose the wrong order.", "r²SCAN's large moments on Mn made several metals' volumes over 5% too large in our tests."], "structure": {"cell": {"a": 4.111, "c": 7.377}, "sites": [["La", "1a", 0, 0, 0], ["Y", "1b", 0.5, 0.5, 0.3281], ["Mn", "2c", 0.5, 0, 0.654], ["Si", "1a", 0, 0, 0.4464], ["Si", "1b", 0.5, 0.5, 0.8578]], "relaxed_in": "r²SCAN", "starting_structure": "a calculated one from the Alexandria database"}, "values": {"anisotropy_constant_MJ_per_m3": 1.22, "anisotropy_energy_meV_per_magnetic_atom": 0.47, "easy_axis": "c", "direction_is_clear_of_the_k_point_error": true, "orbital_moments_μB": {"spins along c": {"Mn": 0.002}, "spins along a": {"Mn": 0.007}}}, "ground_state": {"method": "r²SCAN", "program": "dft", "energy_above_hull_meV_per_atom": 18, "magnetic_order": "antiferromagnetic"}, "notes_on_the_results": {"notes": ["Spin–orbit coupling is added to the collinear state by second variation. In r²SCAN the spin moments within atomic spheres are Mn ±3.61 μB.", "The easy axis is c. Spins at right angles to it, along a, cost 0.47 meV per magnetic atom more, so K = 1.22 MJ/m³, to within about 0.01 from the k-points and how they are summed.", "In meV per magnetic atom, the energy along a less that along c is made of +0.41 from spin–orbit coupling in second variation with smearing, +0.00 from removing the smearing and +0.06 from the dipolar fields between the atoms (without a sample's shape). Half the change in each element's spin–orbit energy is La +0.42, Y −0.05, Mn +0.04, Si +0.00. That splits what two elements cause together equally between them, and would add up to the first part if second order were exact.", "Orbital moments are means over a site's atoms, projected on orthogonalised (Löwdin) atomic orbitals, in second variation, and positive where parallel to the atom's spin.", "The dipolar part is summed over the spin density of the run without spin–orbit coupling. It leaves out each atom's field on itself, taking an atom to be all the points that lie nearest to it.", "In its projected form, r²SCAN sees the spin density only along the direction that is being tested, so a tilt of the spins away from that direction has no exchange field. Symmetry lets the spins cant when they lie along some of these directions. The projected form leaves out the energy of that canting, which can exceed the whole anisotropy, and reverse its sign.", "The finest k-mesh has 1,944 points. The directions' energies are summed on it by tetrahedra, which have no smearing but converge more slowly with the k-mesh. The density, the spin and orbital moments and the elements' shares have a Gaussian smearing of 0.1 eV. The PAW data and the cutoff, of 528 eV, are the defaults of the DFT code."]}, "run_times": {"this_property": ["r²SCAN single point (12 atoms, 243 k-points, spin-polarised): 52 s on 4 vCPUs (Intel Xeon).", "NumPy and SciPy, dipolar sum over the spin density: 9 s on 4 vCPUs (Intel Xeon).", "r²SCAN single point with force-theorem magnetic anisotropy, continued from the converged state (12 atoms, 243 k-points, 1,944-point k-mesh for the non-self-consistent bands, spin-polarised): 8.6 min on 4 vCPUs (Intel Xeon).", "Together these used 38 vCPU-minutes."]}}